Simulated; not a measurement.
{"formula": "ZrCoSi3", "space_group": "Cmmm", "property": "plasma frequency and Fermi velocity", "method": {"name": "r²SCAN", "program": "The DFT code and BoltzTraP2 26.3.1", "known_error": "In our tests on 28 metals, its plasma frequencies missed the measured ones by 13% in the median and were mostly too high, most of all in the magnets Fe and FeSn, at 1.7 and 2.6 times the measured."}, "notes": ["BoltzTraP2 interpolated the bands from 624 irreducible k-points. The sums over the Fermi surface are at 300 K, without spin–orbit coupling. The plasma frequency is Drude's, unscreened. All electrons are taken to have one mean free path λ, which isn't calculated. Correlations that make electrons heavier are left out.", "The remaining notes are on the crystal's structure and ground state.", "r²SCAN puts the magnetic metals Cr, Fe and Co too low in energy beside many of their compounds, so one that has been made can seem unstable, most of all where that element is among its competing phases."], "values": {"plasma_frequency_eV": 3.57, "rms_fermi_velocity_1e5_m_per_s": 4.92, "resistivity_times_mean_free_path_1e-16_ohm_m2": 20.3, "lowest_plasma_frequency_eV": 2.23, "highest_plasma_frequency_eV": 4.22, "resistivity_times_mean_free_path_along_best_axis_1e-16_ohm_m2": 14.5, "resistivity_times_mean_free_path_along_worst_axis_1e-16_ohm_m2": 45.1}, "structure": {"cell": {"a": 3.836, "b": 20.444, "c": 3.787}, "sites": [["Zr", "4i", 0, 0.1716, 0], ["Co", "4j", 0, 0.3876, 0.5], ["Si", "4i", 0, 0.4421, 0], ["Si", "4j", 0, 0.0581, 0.5], ["Si", "4j", 0, 0.2826, 0.5]], "relaxed_in": "r²SCAN", "starting_structure": "a calculated one, made by putting other elements into a structure from the Materials Project or the Crystallography Open Database and relaxing it with the learned potential PET-OMat"}, "ground_state": {"method": "r²SCAN", "program": "dft", "energy_above_hull_meV_per_atom": 17, "magnetic_order": "none"}, "notes_on_the_results": {"notes": ["The plasma frequency is 4.22 eV along c, 3.91 along a and 2.23 along b, with a root mean square of 3.57. On their own k-mesh, these sums have 0.30 states per eV and atom at the Fermi level.", "The resistivity times λ is 14.5 × 10⁻¹⁶ Ω m² along c, 17.7 along a and 45.1 along b, with a harmonic mean of 20.3."]}, "run_times": {"this_property": ["r²SCAN single point with band energies, 5 runs (10 atoms, 280 k-points): from 10 s (bands at 320 k-points) to 13 s (bands at 624 k-points) on 16 vCPUs, summing to 58 s.", "BoltzTraP2, band interpolation and Boltzmann transport, 3 runs (10 atoms, 4 bands): from 3 s (102 irreducible k-points) to 4 s (624 irreducible k-points) on 4 vCPUs (AMD EPYC), summing to 10 s.", "Together these used 16 vCPU-minutes."]}}